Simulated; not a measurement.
{"formula": "PdC10N2H8Cl4", "space_group": "P-1", "property": "spin–orbit splittings at the band edges", "method": {"name": "r²SCAN with spin–orbit coupling", "program": "dft", "known_error": "In our tests on 11 semiconductors with no atom heavier than tellurium, r²SCAN's split-off energies were typically 5% under the measured ones (in Carrier and Wei, arXiv:cond-mat/0403409), while its gaps are usually too narrow, and its spin splittings have had only one test against measurement (Sakano et al., arXiv:1205.3005)."}, "notes": ["The bands, and so the gap, were made self-consistent with spin–orbit coupling, with no atom moved.", "The crystal has an inversion, which with time reversal keeps every level twofold, so no band's spins are split.", "Coordinates of k are in the reciprocal axes of the conventional cell.", "The remaining notes are on the crystal's structure and ground state.", "In a crystal of molecules, the gap in r²SCAN+rVV10 was typically 35 to 45% narrower than by G₀W₀ in our tests."], "values": {"r²SCAN_gap_without_the_coupling_eV": 2.19, "r²SCAN_gap_with_the_coupling_eV": 2.16, "valence_top_at": "zone-boundary point k = (0.5, −0.5, 0.5)", "conduction_bottom_at": "zone-boundary point k = (0.5, −0.5, 0.5)", "valence_spin_splitting_meV": 0, "valence_spin_splitting_coefficient_α_eV_Å": 0, "conduction_spin_splitting_meV": 0, "conduction_spin_splitting_coefficient_α_eV_Å": 0}, "structure": {"cell": {"a": 3.805, "b": 7.792, "c": 11.361, "alpha": 107.31, "beta": 91.93, "gamma": 98.23}, "sites": [["N", "2i", 0.0406, 0.0964, 0.8542], ["H", "2i", 0.013, 0.5202, 0.2181], ["H", "2i", 0.128, 0.6634, 0.0514], ["H", "2i", 0.2028, 0.8616, 0.7469], ["H", "2i", 0.3257, 0.9806, 0.5701], ["Pd", "1a", 0, 0, 0], ["C", "2i", 0.0236, 0.7352, 0.1365], ["C", "2i", 0.0394, 0.3429, 0.7701], ["C", "2i", 0.1575, 0.9967, 0.7497], ["C", "2i", 0.1731, 0.2414, 0.6641], ["C", "2i", 0.2269, 0.0648, 0.652], ["Cl", "2i", 0.2781, 0.3362, 0.5479], ["Cl", "2i", 0.3603, 0.2641, 0.1209]], "relaxed_in": "r²SCAN+rVV10", "starting_structure": "a measured one from the Crystallography Open Database"}, "ground_state": {"method": "r²SCAN+rVV10", "program": "dft", "energy_above_hull_meV_per_atom": 279, "magnetic_order": "none"}, "notes_on_the_results": {"notes": ["Without the coupling, neither edge is a threefold level that lies clear of the other bands, so no split-off energy is given."]}, "run_times": {"this_property": ["r²SCAN single point (25 atoms, 36 k-points): 18 s on 4 vCPUs (Intel Xeon).", "r²SCAN single point (25 atoms, 150 k-points): 12 s on 16 vCPUs (AMD EPYC).", "r²SCAN single point with band energies, 2 runs (25 atoms, 36 k-points): 6 s (bands at 24 k-points) and 12 s (bands at 140 k-points) on 16 vCPUs (AMD EPYC).", "r²SCAN+SOC single point with band energies (25 atoms, 36 k-points, with a search for the band edges over many further k-points): 11 s on 16 vCPUs (AMD EPYC).", "Together these used 12 vCPU-minutes."]}}